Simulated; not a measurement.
{"formula": "KNaThF6", "space_group": "P-3", "property": "relaxed structure and formation energy", "method": {"name": "r²SCAN", "program": "our DFT code", "known_error": "On oxides and halides in our tests, it missed measured formation enthalpies by 0.07 eV per atom and volumes by 1% on average. Its competing phases and elements may have used any of our builds. Put on one zero, their energies agreed within 0.13 meV per atom in nine of ten, but about one magnetic run in fifty ended in another state."}, "notes": ["A learned potential took the relaxation's first steps, and DFT finished it. No distortion of lower symmetry was looked for, except any that an order of spins or orbitals brings, so the crystal may be unstable against one.", "The values with spin–orbit coupling rest on a further run, with no atom moved. All the others leave it out. In our tests on ThN and ThTe, the coupling raised the formation energy by 0.01 eV per atom in our DFT code, but by 0.06 and 0.03 in VASP.", "The hull is built from a list of measured and predicted phases of these elements, in the same method. Most of those were relaxed by a learned potential and then loosely by DFT, which in a few left the potential's cell as it was.", "In our tests the cohesive energies of Th to Cm missed by up to 1 eV per atom.", "A label such as F1 counts that element's sites, in the structure's order.", "The formation energy is relative to bcc K, bcc Na, fcc Th and F₂ molecules.", "Our list of phases has no other structure of this formula, so none was compared.", "Thorium has no stable isotope, so this crystal is radioactive.", "The gap of a halide in r²SCAN is typically 25 to 35% too narrow, by our tests.", "With spin–orbit coupling a gap in r²SCAN is usually too narrow, so it needn't be nearer the real one than the gap without."], "values": {"formation_energy_eV_per_atom": -3.872, "energy_above_hull_meV_per_atom": 0, "cohesive_energy_eV_per_atom": 5.33, "band_gap_eV": 7.45, "gap_is_direct": false, "least_direct_gap_eV": 7.51, "density_g_per_cm3": 5.03, "volume_Å3_per_atom": 14.96, "magnetic_order": "none", "formation_energy_with_spin_orbit_eV_per_atom": -3.872, "band_gap_with_spin_orbit_eV": 7.34, "least_direct_gap_with_spin_orbit_eV": 7.38, "dimensions_of_bonding": 3, "is_polar": false, "nearest_neighbours_Å": {"Na–F": 2.26, "Th–F": 2.28, "K–F": 2.67}, "neighbours": {"K": "9 F (3 at 2.67, 3 at 2.78 and 3 at 2.85 Å)", "Na": "6 F (3 at 2.26 and 3 at 2.47 Å)", "Th": "9 F (3 at 2.28, 3 at 2.43 and 3 at 2.44 Å) [ThF₉ tricapped trigonal prism]", "F1": "2 Th at 2.43 and 2.44 Å, 1 Na at 2.47 Å and 1 K at 2.85 Å", "F2": "1 Na at 2.26 Å, 1 Th at 2.28 Å and 2 K at 2.67 and 2.78 Å"}, "shortest_distances_of_other_pairs_Å": {"Na–Na": 3.68, "Na–Th": 3.73, "K–Th": 3.82, "K–Na": 3.83}, "lowest_mixture_of_other_formulas": [{"formula": "K2ThF6", "space_group": "P-62m", "share_of_atoms": 0.5, "formation_energy_eV_per_atom": -3.894, "structure_is_from": "the Materials Project"}, {"formula": "Na2ThF6", "space_group": "P321", "share_of_atoms": 0.5, "formation_energy_eV_per_atom": -3.836, "structure_is_from": "the Materials Project"}], "energy_above_that_mixture_meV_per_atom": -7}, "measured": ["Measured at an unlisted temperature: a = 6.307 Å and c = 7.891 Å (Brunton, Acta Crystallographica B 26, 1185, 1970; COD 2106786). The relaxed volume is 0.9% smaller. In the measured cell, the relaxed fractional coordinates put every atom within 0.06 Å of its measured place.", "Measured: density 4.985 g/cm³ (direct density measurement).", "Measured: density 4.987 g/cm³ (X-ray density, X-ray diffraction).", "Measured: volume 15.10 Å³/atom (diffraction)."], "structure": {"cell": {"a": 6.288, "c": 7.864}, "sites": [["K", "2d", "1/3", "2/3", 0.1096], ["Na", "2c", 0, 0, 0.2657], ["Th", "2d", "1/3", "2/3", 0.6234], ["F", "6g", 0.0774, 0.3875, 0.4011], ["F", "6g", 0.1052, 0.381, 0.8247]], "relaxed_in": "r²SCAN", "before_relaxation": {"source": "a measured one from the Crystallography Open Database", "space_group": "P-3", "cell": {"a": 6.307, "c": 7.891}, "sites": [["K", "2d", "1/3", "2/3", 0.108], ["Na", "2c", 0, 0, 0.264], ["Th", "2d", "1/3", "2/3", 0.6221], ["F", "6g", 0.0761, 0.395, 0.403], ["F", "6g", 0.104, 0.381, 0.822]]}}, "notes_on_the_results": {"notes": ["Through its 6 F, Na shares edges with 3 Th, and corners with 3 Th. Through its 9 F, Th shares edges with 3 Na and 3 Th, and corners with 3 Na. That count leaves out K.", "The relaxed crystal is itself among the listed phases, one from the Materials Project, and the Materials Project or the COD lists a sample in its space group.", "No moments survive from a start with parallel spins.", "The band gap is indirect, from a point near k = (0.24, 0.3, 0.44) to A. The least direct gap lies at Γ. Here k is in the reciprocal axes of the conventional cell."]}, "run_times": {"relaxation_and_ground_state": ["Our DFT code, r²SCAN single point, 3 runs (18 atoms): from 9 s (24 k-points) to 18 s (144 k-points) on 4 vCPUs (AMD EPYC), summing to 39 s.", "Our DFT code, r²SCAN relaxation (18 atoms, 36 k-points, 5 steps): 7 s on 16 vCPUs (AMD EPYC).", "Our DFT code, r²SCAN single point with band energies (18 atoms, 36 k-points, bands at 39 k-points): 12 s on 16 vCPUs (AMD EPYC).", "Our DFT code, r²SCAN single point with band energies, 2 runs (18 atoms, 36 k-points): 12 s (bands at 15 k-points) and 13 s (bands at 21 k-points) on 4 vCPUs (AMD EPYC).", "Our DFT code, r²SCAN+SOC single point with band energies, 2 runs (18 atoms, 24 k-points): 16 s (bands at 12 k-points) and 16 s (with a search for the band edges over many further k-points) on 16 vCPUs (AMD EPYC).", "Together these used 18 vCPU-minutes."]}}